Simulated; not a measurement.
{"formula": "HgBeS2", "space_group": "Pna2_1", "property": "phonon spectrum", "method": {"name": "harmonic phonons by finite displacements in r²SCAN", "program": "The DFT code for the forces and phonopy 4.13 for the interpolation, with our own scripts for the force constants and sums", "known_error": "In our tests of r²SCAN on insulators without moments, the highest optical frequency at Γ, without any longitudinal shift, was typically 1.3% from the measured one (91 crystals) and the entropy at 298 K 1.2% (62), with nine in ten within about 6 and 4%, but one soft polar mode was 30% too low."}, "notes": ["The force constants are from frozen waves at 8 distinct wavevectors, on a superlattice that is at least 12 Å across.", "The LO–TO splitting is from Born charges and ε∞ found by perturbation theory with r²SCAN.", "The optical frequencies at Γ are without the shift of the longitudinal modes.", "The sums over the modes are given whether or not the crystal survives to each temperature, and leave out anharmonicity and thermal expansion.", "An instability between the calculated wavevectors could be missed, as could a weak one to a uniform strain.", "The Debye temperature is that of a Debye spectrum with the same mean frequency, and can lie far from the usual one, which rests on the sound waves.", "The dispersion's lines are in the reciprocal axes of the conventional cell, and run from Γ up to the wave that doubles the primitive cell. A point with * is interpolated, which is least sure for the lowest branches, and can make a real mode imaginary. At ζ = 0 the longitudinal modes have their shift for that direction.", "Wavevectors q are in the reciprocal axes of the conventional cell.", "The values leave out spin–orbit coupling.", "The remaining notes are on the crystal's structure and ground state.", "The gap in r²SCAN is typically 20 to 30% too narrow, by our tests."], "structure": {"cell": {"a": 6.446, "b": 7.65, "c": 6.249}, "sites": [["Hg", "4a", 0.0867, 0.1249, 0], ["Be", "4a", 0.0701, 0.6254, 0.0065], ["S", "4a", 0.0507, 0.5936, 0.6683], ["S", "4a", 0.1122, 0.1553, 0.5956]], "relaxed_in": "r²SCAN", "starting_structure": "a calculated one from the Alexandria database"}, "values": {"has_imaginary_modes": false, "highest_frequency_cm-1": 581, "optical_frequencies_at_gamma_cm-1": [36, 37, 42, 44, 50, 53, 60, 62, 62, 102, 123, 131, 172, 192, 204, 206, 234, 238, 241, 250, 259, 262, 276, 276, 289, 293, 294, 296, 297, 301, 306, 336, 337, 463, 484, 487, 489, 498, 499, 503, 506, 507, 535, 538, 553], "highest_longitudinal_frequency_at_gamma_cm-1": 581, "frequencies_at_zone_boundary_cm-1": {"q = (1/2, 0, 0)": [33, 33, 35, 35, 44, 44, 51, 51, 58, 58, 61, 61, 158, 158, 166, 166, 181, 181, 224, 224, 240, 240, 249, 249, 261, 261, 264, 264, 290, 290, 297, 297, 310, 310, 337, 337, 472, 472, 498, 498, 505, 505, 509, 509, 521, 521, 563, 563], "q = (0, 0, 1/2)": [34, 34, 34, 34, 42, 42, 49, 49, 58, 58, 67, 67, 141, 141, 163, 163, 205, 205, 230, 230, 238, 238, 244, 244, 261, 261, 276, 276, 278, 278, 294, 294, 310, 310, 336, 336, 476, 476, 487, 487, 518, 518, 520, 520, 533, 533, 547, 547], "q = (0, 1/2, 0)": [34, 34, 37, 37, 50, 50, 52, 52, 59, 59, 68, 68, 144, 144, 158, 158, 180, 180, 225, 225, 243, 243, 260, 260, 261, 261, 284, 284, 288, 288, 304, 304, 307, 307, 335, 335, 472, 472, 484, 484, 501, 501, 503, 503, 511, 511, 574, 574], "q = (1/2, 0, 1/2)": [35, 35, 35, 35, 50, 50, 50, 50, 62, 62, 62, 62, 180, 180, 180, 180, 221, 221, 221, 221, 237, 237, 237, 237, 250, 250, 250, 250, 280, 280, 280, 280, 325, 325, 325, 325, 480, 480, 480, 480, 524, 524, 524, 524, 543, 543, 543, 543], "q = (0, 1/2, 1/2)": [35, 35, 41, 41, 44, 44, 57, 57, 60, 60, 71, 71, 157, 157, 179, 179, 215, 215, 221, 221, 228, 228, 238, 238, 266, 266, 273, 273, 289, 289, 296, 296, 303, 303, 335, 335, 476, 476, 486, 486, 509, 509, 517, 517, 524, 524, 557, 557], "q = (1/2, 1/2, 0)": [37, 37, 41, 41, 45, 45, 54, 54, 60, 60, 67, 67, 155, 155, 167, 167, 213, 213, 223, 223, 235, 235, 240, 240, 257, 257, 266, 266, 298, 298, 302, 302, 305, 305, 332, 332, 469, 469, 497, 497, 505, 505, 506, 506, 516, 516, 563, 563], "q = (1/2, 1/2, 1/2)": [37, 37, 38, 38, 49, 49, 53, 53, 65, 65, 68, 68, 183, 183, 183, 183, 216, 216, 219, 219, 240, 240, 241, 241, 258, 258, 263, 263, 280, 280, 283, 283, 316, 316, 320, 320, 479, 479, 482, 482, 515, 515, 524, 524, 534, 534, 550, 550]}, "dispersion_cm-1": {"(ζ, 0, 0)": {"ζ = 0": [0, 0, 0, 36, 37, 42, 44, 50, 53, 60, 62, 62, 123, 126, 131, 172, 192, 204, 206, 234, 237, 241, 250, 261, 261, 276, 276, 293, 294, 296, 297, 297, 301, 306, 337, 337, 463, 487, 489, 494, 498, 499, 506, 507, 524, 535, 538, 576], "ζ = 1/4*": [25, 26, 35, 37, 42, 45, 48, 49, 51, 59, 60, 61, 133, 142, 143, 179, 182, 200, 206, 232, 233, 242, 249, 258, 264, 268, 271, 276, 286, 294, 298, 302, 306, 307, 337, 337, 464, 483, 494, 497, 500, 501, 507, 509, 520, 529, 548, 573], "ζ = 1/2": [33, 33, 35, 35, 44, 44, 51, 51, 58, 58, 61, 61, 158, 158, 166, 166, 181, 181, 224, 224, 240, 240, 249, 249, 261, 261, 264, 264, 290, 290, 297, 297, 310, 310, 337, 337, 472, 472, 498, 498, 505, 505, 509, 509, 521, 521, 563, 563]}, "(0, ζ, 0)": {"ζ = 0": [0, 0, 0, 36, 37, 42, 44, 50, 55, 60, 62, 62, 102, 123, 156, 172, 192, 204, 206, 234, 240, 241, 250, 259, 262, 276, 276, 289, 293, 294, 296, 299, 302, 306, 336, 337, 463, 484, 487, 489, 498, 503, 503, 506, 507, 535, 553, 581], "ζ = 1/4*": [23, 23, 37, 38, 44, 47, 47, 55, 55, 58, 59, 66, 115, 133, 160, 169, 182, 197, 220, 222, 236, 249, 255, 258, 260, 274, 280, 282, 289, 292, 300, 304, 306, 306, 335, 336, 465, 483, 484, 486, 498, 501, 503, 506, 509, 523, 563, 580], "ζ = 1/2": [34, 34, 37, 37, 50, 50, 52, 52, 59, 59, 68, 68, 144, 144, 158, 158, 180, 180, 225, 225, 243, 243, 260, 260, 261, 261, 284, 284, 288, 288, 304, 304, 307, 307, 335, 335, 472, 472, 484, 484, 501, 501, 503, 503, 511, 511, 574, 574]}, "(0, 0, ζ)": {"ζ = 0": [0, 0, 0, 36, 37, 42, 45, 50, 53, 60, 62, 62, 102, 131, 146, 174, 192, 204, 206, 234, 237, 241, 250, 259, 262, 276, 276, 289, 293, 296, 297, 301, 301, 306, 336, 337, 463, 484, 487, 489, 498, 499, 503, 506, 535, 538, 553, 562], "ζ = 1/4*": [25, 26, 35, 35, 42, 43, 51, 51, 58, 59, 60, 61, 115, 141, 152, 175, 182, 210, 212, 237, 239, 241, 242, 259, 264, 270, 276, 277, 284, 288, 293, 298, 305, 318, 323, 342, 468, 484, 485, 489, 504, 507, 513, 515, 534, 537, 548, 558], "ζ = 1/2": [34, 34, 34, 34, 42, 42, 49, 49, 58, 58, 67, 67, 141, 141, 163, 163, 205, 205, 230, 230, 238, 238, 244, 244, 261, 261, 276, 276, 278, 278, 294, 294, 310, 310, 336, 336, 476, 476, 487, 487, 518, 518, 520, 520, 533, 533, 547, 547]}}, "density_of_states": {"bin_width_cm-1": 40, "percent_of_modes": [8, 17, 0, 3, 7, 10, 13, 13, 4, 0, 0, 4, 13, 7, 2]}, "mean_frequency_cm-1": 265, "mean_frequency_by_element_cm-1": {"Hg": 62, "Be": 467, "S": 265}, "debye_temperature_of_the_mean_frequency_K": 508, "widest_gap_cm-1": 121, "branch_groups": [{"branches": 12, "range_cm-1": [0, 73], "kinetic_energy_percent": {"Hg": 93}}, {"branches": 24, "range_cm-1": [102, 342], "kinetic_energy_percent": {"S": 89}}, {"branches": 12, "range_cm-1": [463, 581], "kinetic_energy_percent": {"Be": 85, "S": 15}}], "zero_point_energy_meV_per_atom": 49.2, "vibrational_free_energy_meV_per_atom": {"50 K": 48, "100 K": 44, "200 K": 27, "298 K": 2, "600 K": -115, "1000 K": -327}, "vibrational_entropy_J_per_K_mol_atoms": {"50 K": 5.0, "100 K": 10.8, "200 K": 20.9, "298 K": 28.7, "600 K": 44.6, "1000 K": 57.0}, "isochoric_heat_capacity_J_per_K_mol_atoms": {"50 K": 6.1, "100 K": 11.1, "200 K": 18.0, "298 K": 21.1, "600 K": 23.8, "1000 K": 24.5}, "isochoric_specific_heat_at_298_K_J_per_g_K": 0.308, "mean_on_site_force_constant_N_per_m": {"Hg": 75, "Be": 123, "S": 149}, "rms_displacement_along_one_axis_at_298_K_Å": {"Hg": 0.131, "Be": 0.099, "S": 0.093}, "rms_displacement_along_one_axis_at_0_K_Å": {"Hg": 0.042, "Be": 0.069, "S": 0.049}, "rms_displacement_by_axis_at_298_K_Å": {"Hg": {"a": 0.136, "b": 0.13, "c": 0.126}, "Be": {"a": 0.1, "b": 0.099, "c": 0.099}, "S": {"a": 0.095, "b": 0.092, "c": 0.091}}}, "ground_state": {"method": "r²SCAN", "program": "dft", "energy_above_hull_meV_per_atom": 44, "magnetic_order": "none"}, "notes_on_the_results": {"notes": ["The zone's boundary is listed only where a wave doubles the cell. The softest mode there has 91% of its kinetic energy on Hg. Hg moves furthest."]}, "run_times": {"this_property": ["r²SCAN single point (16 atoms, 128 k-points): 43 s on 4 vCPUs (AMD EPYC).", "r²SCAN single point, 108 runs: from 9 s (16 atoms, 128 k-points) to 41 s (32 atoms, 64 k-points) on 16 vCPUs, summing to 50 min.", "r²SCAN DFPT permittivity and Born charges with their ground state (16 atoms, 54 k-points, further k-points of its own for the field's response): 35 s on 16 vCPUs (AMD EPYC).", "phonopy, phonon spectrum and thermal properties from given force constants (16 atoms): 2 s on 4 vCPUs (AMD EPYC).", "phonopy, phonon density of states from given force constants (16 atoms): 2 s on 4 vCPUs (AMD EPYC).", "phonopy, phonon dispersion from given force constants (16 atoms): 2 s on 4 vCPUs (AMD EPYC).", "Together these used 13 vCPU-hours."]}}